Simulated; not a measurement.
{"film": "organosilicate glass (SiCOH) with two methyl groups to three Si", "guest": "Ga", "charge": "+1", "method": "Plane-wave PAW DFT in our DFT code, at Γ, in fixed periodic cells with one added atom of the guest. Many starts were proposed by a learned potential, and r²SCAN found every structure here, with a cutoff of 330 eV, coarse grids and a held total spin. Energies are single points at those structures, with a free spin and the program's search for lower electronic states, in r²SCAN, r²SCAN+rVV10 and PBEsol at 570 eV, and in HSE06 and DD-PBE0 at 510 eV. (The cutoffs are smooth, and the program's warnings quote their upper ends, 10% higher.) Another method may prefer another site, spin or path than r²SCAN's. DD-PBE0 is PBE0 with 1/ε∞ of exact exchange, here 0.48. A full shell with a wide gap was tested for a magnetic state only in r²SCAN. There is no spin–orbit coupling, and no thermal or zero-point term. A cell's highest filled and lowest empty Kohn–Sham levels are given where they lie at the guest, shifted for its images, which can put them outside the gap.", "cells": "The film is modelled by 5 periodic cells, with no surface, which were chosen from 12 for a low energy and a wide gap. Each was built from chosen groups, with no dangling bond, by Wooten, Winer and Weaire's bond switching on our own rough springs, at a chosen 1.45 g/cm³, so its chemistry is assumed, and a deposited film has more defects. The learned potential PET-MAD-S 1.6 then relaxed each, with or without a brief anneal, and kept whichever of 50 or more local disturbances lowered it, and r²SCAN+rVV10 relaxed it to zero stress. This record uses 4 of them.", "check_against_measurements": "This film and charge haven't been checked. In the method's main check, which it missed, singly charged ions' barriers in SiO₂ and As₂Se₃ were about a quarter too low. Six looser comparisons were from 56% too low to 31% too high, and four disputed or doubtful measurements were missed by factors of 2 to 9.", "known_errors": "Cells' barriers scatter by a median 21% of their mean. A missed chain leaves a barrier too high, and a missed site too low. Searched twice as hard from another seed, 11 barriers under 2.8 eV moved by a mean of 7% (37% at worst). Higher ones are usually too high: 11 moved by a mean of 12% (39% at worst), mostly downwards. The RPA, at r²SCAN's structures, differed from 113 full shells' barriers by a mean of 4%, and VASP's r²SCAN from 14 barriers by 1%. In cells four times as large, 9 barriers at charge +1 moved by a mean of 1.4%, and 3 other saddles weren't found again. Real films have rarer and deeper traps, and other defects, than a few small cells do.", "film_alone": {"atoms_in_a_cell": {"Si": 27, "C": 18, "O": 45, "H": 54}, "density_g_per_cm3": 1.6, "r²SCAN_permittivity_at_Γ_as_a_median_of_three_cells": {"static": 3.08, "optical": 2.09}, "gap_at_Γ_eV": {"r²SCAN": 6.3, "r²SCAN+rVV10": 6.16, "PBEsol": 5.66, "HSE06": 7.13, "DD-PBE0": 9.95}}, "definitions": "A cell's barrier is the highest top on the lowest chain of hops found that takes the guest from its lowest site to a site at least 10 Å away, and counts from the lowest site. The search, in r²SCAN, pulled the guest from the low sites in many directions, ran elastic bands between some of them, converged the saddles that mattered, and relaxed to both sides of each. The other methods were run only at the first site and r²SCAN's one or two highest tops, so they can miss their own highest. It's that atom's own barrier, with no field and no other defect. The charge is the whole cell's, and the barrier has no correction for its images. The film's strain energy is that of its atoms as they stand, with the guest taken away, over the untouched film. Its lasting change compares the last site with the first, each emptied and relaxed. Two of the film's atoms count as bonded up to 0.33 Å over their covalent radii's sum, unless both are Si, Ge, B or P and they share two or more N, O or C neighbours. A bond is listed as broken or made only if their distance also changes by over 0.5 Å, and a metal's contacts with metals, Si or Ge aren't listed.", "this_charge's_mean_energy_over_the_stablest_at_mid-gap_eV": {"r²SCAN": 0.0, "HSE06": 0.0}, "mean_barrier_eV": {"r²SCAN": 0.72, "r²SCAN+rVV10": 0.75, "PBEsol": 0.65, "HSE06": 0.71, "DD-PBE0": 0.72}, "methods_spread_percent_of_r²SCAN's": 14, "methods_agree_on_the_cells'_order": true, "rates": {"about": "log₁₀ of the rate a second of such a move, from each method's mean barrier, with an assumed prefactor of 10¹³ a second, no field, and the film and the charge unchanged. An error of 0.2 eV is 1.5 powers of ten at 400 °C.", "100 °C": {"r²SCAN": 3.3, "r²SCAN+rVV10": 2.9, "PBEsol": 4.2, "HSE06": 3.4, "DD-PBE0": 3.3, "r²SCAN's_slowest_and_fastest_cells": [1.0, 6.1]}, "400 °C": {"r²SCAN": 7.6, "r²SCAN+rVV10": 7.4, "PBEsol": 8.1, "HSE06": 7.7, "DD-PBE0": 7.6, "r²SCAN's_slowest_and_fastest_cells": [6.4, 9.2]}}, "by_cell": {"cell 1": {"search": "79 pulls and 1 bands met 49 sites and 11 converged saddles, in 4,201 force calls, of which the last 3,771 gained little or nothing.", "barrier_eV": {"r²SCAN": 0.89, "r²SCAN+rVV10": 0.92, "PBEsol": 0.75, "HSE06": 0.85, "DD-PBE0": 0.87}, "r²SCAN": {"lowest_site": {"film's_bonds_changed": "none", "neighbours_Å": "O 2.35", "guest's_Bader_charge_e": 0.86, "cell's_moment_μB": 0, "lowest_empty_level": {"over_the_film's_valence_edge_eV": 4.3, "share_on_the_guest": 0.61}, "film's_strain_energy_eV": 0.39, "atoms_within_3.6_Å_of_the_guest_xyz": "O -1.48 -1.11 -1.44; O 0.97 -1.33 -1.97; H 1.91 0.62 1.85; H -0.08 1.67 2.31; O 2.62 0.43 -1.17; O -2.15 2.15 -0.40; Si -0.50 -1.65 -2.66; O 0.21 3.17 -0.47; O -3.34 -0.12 0.07; O 0.22 -1.58 2.97; Si -2.97 -1.48 -0.76; O 1.89 -2.57 1.20; Si 2.52 -0.82 -2.22; C 2.53 -0.05 2.44; H 0.85 1.80 -2.96"}, "highest_top": {"distance_from_the_lowest_site_Å": 2.8, "film's_bonds_changed_since_then": "none", "neighbours_Å": "none (the nearest is O at 2.49)", "guest's_Bader_charge_e": 0.83, "cell's_moment_μB": 0, "lowest_empty_level": {"over_the_film's_valence_edge_eV": 3.9, "share_on_the_guest": 0.58}, "film's_strain_energy_eV": 0.6, "atoms_within_3.6_Å_of_the_guest_xyz": "O 1.46 0.86 -1.82; H 1.25 -2.17 0.01; H 0.75 -1.74 1.69; H -2.48 -0.59 0.47; O -1.04 1.38 -1.94; O -0.86 2.21 1.22; C 1.33 -2.43 1.06; Si 0.43 2.12 -2.10; C -2.71 0.01 1.35; H -2.15 -0.40 2.20; O 0.60 3.08 -0.82; Si -2.47 1.84 1.13; O 1.48 -1.62 -2.64; Si 2.37 -0.28 -2.57; H 0.70 1.18 3.25; Si 0.00 3.51 0.66; H 2.37 -2.31 1.34"}, "hops": [{"top_eV": 0.89, "neighbours_at_the_top_Å": "none (the nearest is O at 2.49)", "next_site_eV": 0.29, "neighbours_there_Å": "O 2.46, O 2.46", "guest_moves_Å": 4.8, "film's_largest_move_Å": 1.9}, {"top_eV": 0.78, "neighbours_at_the_top_Å": "O 2.43", "next_site_eV": 0.45, "neighbours_there_Å": "O 2.28, O 2.29", "guest_moves_Å": 6.3, "film's_largest_move_Å": 0.9, "lesser_sites_passed": 3}], "film's_bonds_changed_at_the_end": "none", "lasting_change_in_the_film_eV": 0.0}}, "cell 2": {"search": "79 pulls and 5 bands met 44 sites and 16 converged saddles, in 4,297 force calls, of which the last 3,700 gained little or nothing.", "barrier_eV": {"r²SCAN": 0.78, "r²SCAN+rVV10": 0.77, "PBEsol": 0.68, "HSE06": 0.79, "DD-PBE0": 0.81}, "r²SCAN": {"lowest_site": {"film's_bonds_changed": "none", "neighbours_Å": "O 2.27", "guest's_Bader_charge_e": 0.86, "cell's_moment_μB": 0, "lowest_empty_level": {"over_the_film's_valence_edge_eV": 3.98, "share_on_the_guest": 0.65}, "film's_strain_energy_eV": 0.39, "atoms_within_3.6_Å_of_the_guest_xyz": "O -0.25 -0.53 2.19; O -1.49 1.51 1.54; H 0.68 2.54 0.02; Si -1.46 0.44 2.77; O 2.66 -1.74 -0.06; H 1.10 2.46 1.76; O -2.92 1.23 -0.59; O 0.90 -2.73 1.61; C 1.32 2.95 0.81; H 3.08 0.33 1.47; Si 0.51 -1.83 2.89; Si -2.72 2.19 0.70"}, "highest_top": {"distance_from_the_lowest_site_Å": 11.0, "film's_bonds_changed_since_then": "none", "neighbours_Å": "O 2.39", "guest's_Bader_charge_e": 0.85, "cell's_moment_μB": 0, "lowest_empty_level": {"over_the_film's_valence_edge_eV": 3.66, "share_on_the_guest": 0.64}, "film's_strain_energy_eV": 0.7, "atoms_within_3.6_Å_of_the_guest_xyz": "O -0.56 -0.04 2.33; H -2.09 1.31 -0.47; H -0.96 1.69 -1.83; H 1.26 -2.32 0.60; H 2.22 -1.01 1.35; C 1.56 -1.86 1.54; C -1.91 1.92 -1.36; Si 0.17 -1.51 2.70; H 2.72 -1.09 -1.22; O 0.19 -2.88 -1.32; O -2.71 -1.61 0.92; H 1.61 0.59 -2.89; H 1.18 2.27 -2.49"}, "hops": [{"top_eV": 0.45, "neighbours_at_the_top_Å": "O 2.39, O 2.47", "next_site_eV": 0.2, "neighbours_there_Å": "O 2.30, O 2.45", "guest_moves_Å": 6.3, "film's_largest_move_Å": 0.5, "lesser_sites_passed": 1}, {"top_eV": 0.75, "neighbours_at_the_top_Å": "O 2.19", "next_site_eV": 0.4, "neighbours_there_Å": "none (the nearest is O at 2.52)", "guest_moves_Å": 4.5, "film's_largest_move_Å": 1.2}, {"top_eV": 0.78, "neighbours_at_the_top_Å": "O 2.39", "next_site_eV": 0.0, "neighbours_there_Å": "O 2.27", "guest_moves_Å": 5.2, "film's_largest_move_Å": 0.9}], "film's_bonds_changed_at_the_end": "none", "lasting_change_in_the_film_eV": 0.0}}, "cell 3": {"search": "206 pulls and 12 bands met 60 sites and 26 converged saddles, in 9,785 force calls, of which the last 3,822 gained little or nothing.", "barrier_eV": {"r²SCAN": 0.51, "r²SCAN+rVV10": 0.55, "PBEsol": 0.51, "HSE06": 0.47, "DD-PBE0": 0.46}, "r²SCAN": {"lowest_site": {"film's_bonds_changed": "none", "neighbours_Å": "none (the nearest is O at 2.49)", "guest's_Bader_charge_e": 0.86, "cell's_moment_μB": 0, "lowest_empty_level": {"over_the_film's_valence_edge_eV": 4.48, "share_on_the_guest": 0.58}, "film's_strain_energy_eV": 0.41, "atoms_within_3.6_Å_of_the_guest_xyz": "O 0.36 -1.42 2.01; O -1.10 0.61 2.25; H 0.33 1.12 -2.50; O 2.27 1.73 0.02; O 0.09 2.98 -0.33; O -2.56 0.25 -1.60; Si -0.20 -0.41 3.15; O 0.75 -3.11 0.13; H -2.91 -0.94 1.29; H 2.91 -1.12 1.16; O 2.83 -0.04 -1.77; O -2.20 2.46 0.83; C -0.45 1.11 -3.27; H -2.67 -2.24 0.11; Si 3.44 0.69 -0.43; Si 0.52 -3.05 1.74"}, "highest_top": {"distance_from_the_lowest_site_Å": 6.8, "film's_bonds_changed_since_then": "none", "neighbours_Å": "O 2.30, O 2.33", "guest's_Bader_charge_e": 0.84, "cell's_moment_μB": 0, "lowest_empty_level": {"over_the_film's_valence_edge_eV": 3.55, "share_on_the_guest": 0.68}, "film's_strain_energy_eV": 0.66, "atoms_within_3.6_Å_of_the_guest_xyz": "O -2.02 1.03 -0.34; O -0.33 0.80 -2.16; H 0.39 -1.45 2.38; H -0.46 0.00 2.95; O 1.79 -0.61 -2.36; Si -1.83 1.43 -1.93; O -2.73 -0.86 1.20; C -0.46 -1.09 2.96; Si 1.16 0.78 -2.88; Si -3.28 0.56 0.67; O 0.42 3.47 -0.86"}, "hops": [{"top_eV": 0.34, "neighbours_at_the_top_Å": "O 2.23, O 2.42", "next_site_eV": 0.11, "neighbours_there_Å": "O 2.43", "guest_moves_Å": 3.3, "film's_largest_move_Å": 1.6}, {"top_eV": 0.36, "neighbours_at_the_top_Å": "O 2.31, O 2.43", "next_site_eV": 0.3, "neighbours_there_Å": "O 2.27", "guest_moves_Å": 2.2, "film's_largest_move_Å": 1.4, "lesser_sites_passed": 1}, {"top_eV": 0.4, "neighbours_at_the_top_Å": "O 2.20", "next_site_eV": 0.35, "neighbours_there_Å": "O 2.46", "guest_moves_Å": 2.2, "film's_largest_move_Å": 1.4, "lesser_sites_passed": 1}, {"top_eV": 0.49, "neighbours_at_the_top_Å": "O 2.33, O 2.37", "next_site_eV": 0.31, "neighbours_there_Å": "O 2.29, O 2.46", "guest_moves_Å": 3.4, "film's_largest_move_Å": 1.8, "lesser_sites_passed": 1}, {"top_eV": 0.45, "neighbours_at_the_top_Å": "O 2.29", "next_site_eV": 0.05, "neighbours_there_Å": "O 2.43, O 2.48", "guest_moves_Å": 2.2, "film's_largest_move_Å": 2.7}, {"top_eV": 0.51, "neighbours_at_the_top_Å": "O 2.30, O 2.33", "next_site_eV": 0.17, "neighbours_there_Å": "none (the nearest is O at 2.57)", "guest_moves_Å": 7.8, "film's_largest_move_Å": 1.8, "lesser_sites_passed": 3}], "film's_bonds_changed_at_the_end": "none", "lasting_change_in_the_film_eV": 0.0}}, "cell 4": {"search": "223 pulls and 6 bands met 78 sites and 21 converged saddles, in 9,172 force calls, of which the last 3,687 gained little or nothing.", "barrier_eV": {"r²SCAN": 0.72, "r²SCAN+rVV10": 0.75, "PBEsol": 0.67, "HSE06": 0.72, "DD-PBE0": 0.76}, "r²SCAN": {"lowest_site": {"film's_bonds_changed": "none", "neighbours_Å": "O 2.42", "guest's_Bader_charge_e": 0.87, "cell's_moment_μB": 0, "lowest_empty_level": {"over_the_film's_valence_edge_eV": 3.99, "share_on_the_guest": 0.58}, "film's_strain_energy_eV": 0.3, "atoms_within_3.6_Å_of_the_guest_xyz": "O 0.36 -0.43 -2.35; O -1.31 2.44 0.38; O -1.25 -2.14 -1.30; O 1.74 1.38 1.85; H -2.90 -0.16 0.89; H 2.83 -1.27 0.61; O -1.02 -2.78 1.18; Si -0.57 -1.77 -2.74; O 0.69 3.12 -1.06; H -3.42 0.46 -0.69; C -3.47 0.63 0.38"}, "highest_top": {"distance_from_the_lowest_site_Å": 10.6, "film's_bonds_changed_since_then": "none", "neighbours_Å": "none (the nearest is H at 2.44)", "guest's_Bader_charge_e": 0.84, "cell's_moment_μB": 0, "lowest_empty_level": {"over_the_film's_valence_edge_eV": 3.55, "share_on_the_guest": 0.62}, "film's_strain_energy_eV": 0.47, "atoms_within_3.6_Å_of_the_guest_xyz": "H 1.43 0.47 -1.92; O -0.86 -1.26 -1.96; O 2.43 -0.78 1.03; H 2.24 1.51 -0.70; C 2.35 0.66 -1.37; H -1.78 -1.99 1.00; H -0.31 -2.86 0.50; C -1.39 -2.77 0.35; Si 3.10 -0.79 -0.48; Si -1.85 -2.48 -1.41; H -1.34 1.07 3.05"}, "hops": [{"top_eV": 0.12, "top_is": "a site with next to no barrier beside it", "neighbours_at_the_top_Å": "O 2.30", "next_site_eV": 0.02, "neighbours_there_Å": "O 2.48", "guest_moves_Å": 2.2, "film's_largest_move_Å": 1.8, "lesser_sites_passed": 2}, {"top_eV": 0.56, "neighbours_at_the_top_Å": "O 2.31, O 2.42", "next_site_eV": 0.41, "neighbours_there_Å": "O 2.28, O 2.30", "guest_moves_Å": 4.5, "film's_largest_move_Å": 2.1, "lesser_sites_passed": 1}, {"top_eV": 0.7, "neighbours_at_the_top_Å": "none (the nearest is H at 2.52)", "next_site_eV": 0.42, "neighbours_there_Å": "O 2.27, O 2.30", "guest_moves_Å": 3.3, "film's_largest_move_Å": 1.3}, {"top_eV": 0.72, "neighbours_at_the_top_Å": "none (the nearest is H at 2.44)", "next_site_eV": 0.19, "neighbours_there_Å": "O 2.44, O 2.47", "guest_moves_Å": 6.7, "film's_largest_move_Å": 1.6}], "film's_bonds_changed_at_the_end": "none", "lasting_change_in_the_film_eV": 0.0}}}, "run_times": ["further relaxations at one charge, in r²SCAN at the searches' cutoff, in our DFT code, 4 runs (145 atoms): 635 to 990 s each on 8 vCPUs (AMD EPYC).", "a stretch of the search for hops, in r²SCAN at the searches' cutoff, in our DFT code, 12 runs (145 atoms): 2,113 to 7,570 s each on 8 vCPUs (AMD EPYC, Intel Xeon).", "single points in r²SCAN, with the search for lower states, in our DFT code, 11 runs (144 to 145 atoms): 32 to 368 s each on 8 vCPUs (AMD EPYC, Intel Xeon).", "single points in r²SCAN, then r²SCAN+rVV10, then PBEsol, with the search for lower states, in our DFT code, 12 runs (145 atoms): 59 to 179 s each on 8 vCPUs (AMD EPYC, Intel Xeon).", "single points in HSE06, then DD-PBE0, with the search for lower states, in our DFT code, 12 runs (145 atoms): 14 to 28 s each on one H200.", "relaxations of the film with the guest taken out, in r²SCAN at the searches' cutoff, in our DFT code, 4 runs (144 atoms): 128 to 201 s each on 4 vCPUs (AMD EPYC, Intel Xeon).", "bands that could complete a lower chain, in r²SCAN at the searches' cutoff, in our DFT code (145 atoms): 39 s on one H100."]}